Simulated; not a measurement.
{"material": "amorphous Si₇₇K₂₃ oxide", "family": "silicate glasses and oxynitrides", "design": {"base": "Si", "second": "K", "second_percent": 23, "third": null, "third_percent": 0, "fourth": null, "fourth_percent": 0, "nitrogen": 0}, "nominal_atomic_percent": {"K": 8.66, "O": 62.34, "Si": 29.0}, "method": "The learned potential PET-MAD-S 1.6 cooled 6 melts of about 100 atoms (starting temperature 4000 to 4400 K) at 89 to 98 K/ps, with its pressure corrected to DFT's, to 45% of their starting temperature, and then to 300 K in a few ps. r²SCAN+rVV10 then relaxed each glass's atoms and volume at 0 K. Springs kept the hot anions from pairing. So fast a quench leaves more disorder than a real glass has, and the composition may really crystallise or unmix. VASP then calculated the cells in r²SCAN+rVV10 at one k-point, without spin. A cell counts as relaxed if no force is over 0.15 eV/Å. A learned potential proposes how the ions follow a strain or a field, and directions in which it slides are pinned. That can leave one cell's modulus a fifth too high. The moduli are Voigt's averages, an upper bound. Neighbours are counted within 1.32 times the cation's usual distance to its three nearest anions, and their means are over the cations. The mean bond length averages each kind of bond's median. The formation energy is from the elements' crystals and molecules, whose runs had their own cutoff and k-meshes, with no correction. The electrons' responses are plain r²SCAN's. The spectrum is of independent electrons on a finer mesh, with the empty bands raised by HSE06's shift. Tauc's line is fitted where α is 30,000 to 200,000 per cm, and no gap is given where it ends well below the cells' lowest transitions. The index is at 633 nm, from ε∞ in a finite field, with that spectrum's dispersion.", "check_against_measurements": {"summary": "Against measurements on dense films and bulk glasses of oxides and oxynitrides, this method's mean error, and its root-mean-square error in a change, were: density 1% low and 5% (45 cases); Young's modulus 18% low and 21% (29 cases); index 1% high and 3% (34 cases); dielectric constant κ 3% low and 37% (76 cases); Tauc gap 13% low and 23% (31 cases, and 1 with no value). Over amorphous materials of all sorts, they were 1% high and 2% for 50 bond lengths, and 1% high and 13% for 53 coordination numbers. No formation energy or thermal conductivity was compared.", "properties": {"density": {"bar": "met", "least_change_taken_as_resolved": "12%"}, "Young's modulus": {"bar": "missed, with an error in a change of 21% (23% among films), against a bar of 11% and 64% for predicting no change", "least_change_taken_as_resolved": "26%"}, "refractive index": {"bar": "missed, with an error in a change of 4.1% among films, against a bar of 3.5% and 19% for predicting no change", "least_change_taken_as_resolved": "7%"}, "dielectric constant κ": {"bar": "missed, with an error in a change of 37% (45% among films), against a bar of 15% and 90% for predicting no change", "least_change_taken_as_resolved": "45%"}, "Tauc gap": {"bar": "missed, with an error in a change of 23%, against a bar of 9% and 39% for predicting no change", "least_change_taken_as_resolved": "26%"}, "mean bond length": {"bar": "missed, with an error in a change of 2.7% among films, against a bar of 2% and 22% for predicting no change", "least_change_taken_as_resolved": "4%"}, "mean coordination number": {"bar": "missed, with an error in a change of 13% (15% among films), against a bar of 10% and 69% for predicting no change", "least_change_taken_as_resolved": "17%"}}}, "density_g_per_cm3": {"mean": 2.244, "standard_error": 0.042, "cells": 6}, "youngs_modulus_gpa": {"mean": 45.147, "standard_error": 2.425, "cells": 6}, "refractive_index": {"mean": 1.478, "standard_error": 0.009, "cells": 4}, "static_dielectric_constant": {"mean": 5.266, "standard_error": 0.213, "cells": 4}, "tauc_gap_ev": {"mean": 6.457, "standard_error": 0.069, "cells": 4}, "mean_coordination": {"mean": 4.531, "standard_error": 0.073, "cells": 6}, "mean_bond_length_angstrom": {"mean": 2.018, "standard_error": 0.022, "cells": 6}, "formation_energy_ev_per_atom": {"mean": -2.874, "standard_error": 0.008, "cells": 6}, "reuss_lower_bound_on_youngs_modulus_gpa": 35.322, "neighbours": {"K": {"O": {"number": 6.212, "median_distance_angstrom": 2.869}}, "O": {"K": {"number": 0.864, "median_distance_angstrom": 2.869}, "Si": {"number": 1.874, "median_distance_angstrom": 1.626}}, "Si": {"O": {"number": 4.029, "median_distance_angstrom": 1.626}}}, "spectrum": {"note": "Near and below the gap it includes the defect states that so fast a quench leaves.", "photon_energy_ev": [5.5, 6.0, 6.5, 7.0, 7.5, 8.0, 8.5, 9.0, 9.5], "epsilon_2": [0.009, 0.031, 0.071, 0.092, 0.15, 0.239, 0.338, 0.563, 0.808]}, "notes_on_the_results": {"remarks": ["HSE06's highest filled and lowest empty levels at Γ, which may be a defect's, lie 5.44, 5.38, 5.44, 4.65 eV apart in the cells. It puts the six levels on each side of the gap 1.00 eV further apart, on average, than r²SCAN does.", "Tauc's line is fitted to the cells' mean r²SCAN spectrum of independent electrons, raised by that much, where α is 30,000 to 200,000 cm⁻¹. α first reaches 10,000 cm⁻¹ at 6.30 eV and 100,000 cm⁻¹ at 8.70 eV.", "The cells' own indices are 1.464, 1.503, 1.478, 1.467, and those cells' mean density is 2.291 g/cm³."]}, "run_times": ["melt and quench on the learned potential PET-MAD-S 1.6 (with VASP's single points, to correct its pressure), 6 runs (99 to 102 atoms): 3,376 to 7,270 s each on 4 vCPUs (AMD EPYC, Intel Xeon).", "r²SCAN+rVV10 relaxation in VASP, 6 runs (99 to 102 atoms): 261 to 1,187 s each on 16 vCPUs (AMD EPYC, Intel Xeon).", "r²SCAN response to a field in VASP, 4 runs (99 to 102 atoms): 767 to 3,184 s each on 16 vCPUs (AMD EPYC, Intel Xeon).", "r²SCAN+rVV10 force constants in VASP, 4 runs (99 to 102 atoms): 482 to 927 s each on 16 vCPUs (AMD EPYC, Intel Xeon).", "r²SCAN+rVV10 elastic constants in VASP, 6 runs (99 to 102 atoms): 742 to 1,034 s each on 16 vCPUs (AMD EPYC, Intel Xeon).", "HSE06 levels in VASP, 4 runs (99 to 102 atoms): 135 to 214 s each on 16 vCPUs (AMD EPYC, Intel Xeon).", "r²SCAN optical spectrum in VASP, 4 runs (99 to 102 atoms): 458 to 575 s each on 16 vCPUs (AMD EPYC, Intel Xeon).", "r²SCAN response to a field in VASP (again, by damped steps, as the Born charges had missed their sum rule) (102 atoms): 1,665 s on 16 vCPUs (Intel Xeon)."]}